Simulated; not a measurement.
{"formula": "LaAlO3", "space_group": "R-3c", "property": "point defect", "of": {"defect": "interstitial Al"}, "method": {"name": "HSE06 supercell at one k-point, with the atoms relaxed from where r²SCAN left them after a search in PBEsol, and corrected for its size, with r²SCAN's changes of energy in a larger supercell of 200 atoms", "program": "VASP 6.6.1, with our DFT code for the band gap and the permittivities, and pydefect 0.10.1 for the correction", "known_error": "This sort of defect wasn't checked systematically, but donors' levels deeper than 0.1 eV were 0.3 eV from measured ones on average, and anion vacancies' 0.5 eV; those tests had no larger supercell and no relaxation in the hybrid."}, "notes": ["Charges from +3 to −1 were calculated, in a supercell of 80 atoms whose images lie 10.7 Å apart. There, at one mean-value k-point, away from Γ, VASP relaxed 16 defect structures with PBEsol, and then, with r²SCAN, the best at each charge that the defect held. A relaxation stops, often at its first step in the second functional, once it is predicted to gain under 4 meV more in the first or 8 meV in the second, and that gain is counted. One that runs out of steps may have up to 50 meV left. The size correction (after Kumagai and Oba) uses a static permittivity of 26 to 29 by axis.", "Each charge's spin was chosen at a k-point that splits degenerate levels, and in PBEsol unless another came close there, so a higher one may be the true one. Only its likeliest places were calculated, so a lower one may have been missed. Only the nearest neighbours are listed, so longer bonds may be left out.", "The remaining notes are on the crystal's structure and ground state.", "The gap in r²SCAN is typically 20 to 30% too narrow, by our tests."], "caution": "Some of these results are doubtful; see the notes after them.", "structure": {"cell": {"a": 5.368, "c": 13.11}, "sites": [["La", "6a", 0, 0, 0.25], ["Al", "6b", 0, 0, 0], ["O", "18e", 0.4704, 0, 0.25]], "relaxed_in": "r²SCAN", "starting_structure": "a measured one from the Crystallography Open Database"}, "values": {"host_band_gap_eV": 5.43, "stable_charges": null, "transition_levels": [{"charges": "+3/+2", "above_valence_band_eV": null, "below_conduction_band_eV": null}, {"charges": "+2/+1", "above_valence_band_eV": null, "below_conduction_band_eV": null}, {"charges": "+1/0", "above_valence_band_eV": null, "below_conduction_band_eV": null}]}, "ground_state": {"method": "r²SCAN", "program": "our DFT code", "energy_above_hull_meV_per_atom": 0, "magnetic_order": "none"}, "notes_on_the_results": {"notes": ["VASP then relaxed the perfect cell and five of the defect's structures in HSE06, on the same lattice. The perfect cell's atoms moved by up to 0.03 Å, which gained 0.05 eV, and the defect's structures were given the same moves beforehand. The valence-band top is the perfect cell's highest level, moved by r²SCAN's step from its k-point to the true top. The gap of 5.43 eV is HSE06's by our DFT code on r²SCAN's structure, plus the 0.12 eV by which relaxing widened it at the cell's k-point.", "The study in r²SCAN has these doubts. At a charge of +2 the electron settles on La, whose empty 4f levels r²SCAN puts too low, so that charge's energy and levels aren't settled. At a charge of 0 the electron settles on La, whose empty 4f levels r²SCAN puts too low, so that charge's energy and levels aren't settled. Whether a charge more negative than +2 is stable isn't known, since that turns on an energy that this method can't give. The hybrid started only from its structures, so a level beside a charge of +2 and 0 isn't settled here either.", "A charge of −1 isn't counted, since its last carriers may belong to the host, and stay near the defect only in so small a cell. But it may be a real state of the defect.", "With r²SCAN, VASP also relaxed the states that are stable or nearly so in a larger supercell, of 200 atoms whose images lie 14.2 Å apart, and corrected them likewise. That changed their energies by +0.07 eV at +3, −0.05 eV at +2, −0.01 eV at +1, −0.01 eV at 0 and 0.00 eV at −1. HSE06 wasn't run in that cell, and its energies at those charges are given the same changes. A still larger cell might move a level by up to as much again, either way.", "As the Fermi level rises through the gap, the defect's charge seems to go from +3 to +2, then +1, then 0, then −1. (+3/+2) isn't settled, and came out 3.86 eV above the valence-band top and 1.57 eV below the conduction-band bottom. (+2/+1) isn't settled, and came out 4.48 eV above the valence-band top and 0.96 eV below the conduction-band bottom. (+1/0) isn't settled, and came out 5.08 eV above the valence-band top and 0.36 eV below the conduction-band bottom. (0/−1) isn't settled, and came out 5.36 eV above the valence-band top and 0.08 eV below the conduction-band bottom.", "Counting from the valence-band top, the study from r²SCAN's energies, in HSE06's gap of 5.31 eV on r²SCAN's structure, has (+3/+2) at 3.64 eV; (+2/+1) at 4.40 eV; (+1/0) at 5.02 eV. Not all of that study's levels are settled.", "At a charge of +3, it has 5 O at 1.66 to 1.87 Å, and one La atom has moved 0.7 Å away from it. At a charge of +2, with one unpaired electron and 54% of the atoms' spin on one La, it has 4 O at 1.82 Å, and one La atom has moved 0.8 Å away from it. At a charge of +1, with two unpaired electrons and 72% of the atoms' spin on two La and one Al, it has 4 O at 1.85 Å. At a charge of 0, with one unpaired electron and 55% of the atoms' spin on one La, it has 4 O at 1.90 Å, and one La atom has moved 0.8 Å away from it. At a charge of −1, it has 4 O at 1.94 Å, and 2 La atoms have moved 0.7 Å away from it.", "The defect's own relaxation in HSE06 gained 0.06 eV at +3, 0.02 eV at +2, 0.03 eV at +1, 0.03 eV at 0 and 0.05 eV at −1.", "The following capture's numbers are only for information, and aren't settled, since its level isn't. At a charge of +2 the defect can capture a hole from the valence-band top, which frees 3.86 eV. The atoms then rearrange, by 21.0 amu^½ Å in mass-weighted distance, and give 1.31 eV to phonons, so the emission peaks at 2.55 eV. Of that relaxation, 0.53 eV is the correction for the cell's size, mostly for the ions' polarisation beyond it. The motion and its forces are only those within the cell. An atom moves by 1.5 Å or more, so that distance is too long if a like site lies nearer. By the forces that set off that motion, the phonons' mean energy is 59 meV, and so the Huang–Rhys factor is 22. That makes the band 0.65 eV wide at half its height in the cold, and 0.72 eV at 300 K. The two states' parabolas cross 1.2 eV up, which is the classical barrier to capture without light. Any error in HSE06's gap passes into these energies.", "Much of the conduction-band bottom lies on La, whose 4f levels r²SCAN misplaces, so the defect's levels are less sure than usual.", "HSE06 often makes so wide a gap too narrow, by a few tenths of an eV or, in the widest, by over 2 eV, so levels may lie further from one edge or both than is given, and one just inside the true gap may be missed."]}, "run_times": {"this_property": ["Our DFT code, r²SCAN single point (10 atoms, 108 k-points): 4 s on 4 vCPUs (AMD EPYC).", "Our DFT code, HSE06 single point with band energies (10 atoms, 4×4×4 k-mesh, bands at 1 k-point): 13 s on 16 vCPUs (AMD EPYC).", "Our DFT code, r²SCAN single point with band energies (10 atoms, 6×6×6 k-mesh, bands at 4 k-points): 5 s on 4 vCPUs (AMD EPYC).", "Our DFT code, r²SCAN DFPT Γ-point phonons, permittivity and Born charges with their ground state (10 atoms, 108 k-points, further k-points of its own for the field's response): 20 s on 16 vCPUs (Intel Xeon).", "pydefect, finite-size charge corrections, 29 runs: 1 to 4 s each on 4 vCPUs, summing to 72 s.", "Its runs, timed or not, include those on the perfect crystal, and the semilocal search for the defect's structures."]}}